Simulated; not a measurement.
{"formula": "GaV3O8", "space_group": "Cm", "property": "effective masses", "method": {"name": "r²SCAN+U without spin–orbit coupling or phonons, as the bare bands' conductivity masses, averaged over each edge's carriers at 300 K", "program": "The DFT code and BoltzTraP2 26.3.1"}, "notes": ["A carrier's mass is the harmonic mean over directions.", "The distance to the next band is the least at one k-point, among the states within 0.1 eV of the edge.", "A density-of-states mass is that of one band with both spins which would hold as many carriers.", "The moments are held in their order, which a real crystal may have lost at 300 K. Another order, even of nearly the same energy, can halve or double a heavy mass.", "These masses can depend strongly on the U, and with the same U two codes differed by a quarter in one of our tests. Real carriers in such a crystal may hop as small polarons, which are left out.", "Coordinates of k are in the reciprocal axes of the conventional cell.", "The remaining notes are on the crystal's structure and ground state.", "r²SCAN+U can choose the wrong magnetic order, or give one to a crystal that really has none.", "A U can give moments to a compound with one d electron that really has none, as it does the metal SrVO₃, and VO₂, whose ions really pair."], "caution": "Some of these results are doubtful; see the notes after them.", "values": {"electron_mass_mₑ": 4.7, "electron_masses_by_direction_mₑ": {"at 7° from c": 3.8, "at 7° from the normal to the bc plane": 5.0, "along b": 5.8}, "electron_density_of_states_mass_mₑ": 6.6, "effective_density_of_conduction_states_at_300_K_per_cm3": 4.3e+20, "conduction_bottom_at": "zone-boundary point k = (0.5, 0.5, −0.5)", "distance_to_the_next_conduction_band_of_its_spin_eV": 0.07, "distance_to_the_conduction_bottom_of_the_other_spin_eV": 0.27, "hole_mass_mₑ": 3.4, "hole_masses_by_direction_mₑ": {"along b": 2.4, "at 3° from a": 2.7, "at 3° from the normal to the ab plane": 12}, "hole_density_of_states_mass_mₑ": 2.2, "effective_density_of_valence_states_at_300_K_per_cm3": 8.5e+19, "valence_top_at": "zone-boundary point k = (0, 0, 0.5)", "distance_to_the_next_valence_band_of_its_spin_eV": 0.17, "distance_to_the_valence_top_of_the_other_spin_eV": 1.86}, "structure": {"cell": {"a": 11.843, "b": 3.723, "c": 6.476, "beta": 106.94}, "sites": [["Ga", "2a", 0, 0, 0], ["V", "2a", 0.0915, 0, 0.5697], ["V", "2a", 0.3017, 0, 0.0346], ["V", "2a", 0.3971, 0, 0.6141], ["O", "2a", 0.0618, 0, 0.3034], ["O", "2a", 0.1511, 0, 0.9446], ["O", "2a", 0.2567, 0, 0.6487], ["O", "2a", 0.3378, 0, 0.3016], ["O", "2a", 0.4578, 0, 0.9492], ["O", "2a", 0.563, 0, 0.612], ["O", "2a", 0.8309, 0, 1.0017], ["O", "2a", 0.9412, 0, 0.6532]], "relaxed_in": "r²SCAN+U (U = 1 eV on V)", "starting_structure": "a calculated one from the Alexandria database"}, "ground_state": {"method": "r²SCAN+U", "program": "dft", "energy_above_hull_meV_per_atom": 29, "magnetic_order": "ferromagnetic", "kind_of_order_is_decided_in_this_method": false}, "notes_on_the_results": {"notes": ["HSE06 puts the conduction bottom near k = (0.67, 0.33, 0.33), so the electrons' masses may differ from these.", "The gap of these bands, 0.66 eV, is well under HSE06's, 1.80, but HSE06 can overstate the gaps of such compounds, so either may be the nearer.", "The remaining notes are on the crystal's structure and ground state.", "Another structure of this formula, one from Alexandria in space group Cm too, with much the same sites, lies 5 meV per atom below the crystal.", "The magnetic order is undecided, since the lowest states are too close to rank with confidence."], "on_the_method": {"known_error": "We have no test on magnets or on bands as narrow as its electrons' and holes', whose masses depend strongly on the functional and the U, and whose real carriers often hop as small polarons."}}, "run_times": {"this_property": ["r²SCAN+U single point with band energies, 4 runs (12 atoms, 300 k-points, spin-polarised): from 40 s to 57 s (both of those: bands at 320 k-points) on 16 vCPUs, summing to 3.4 min.", "BoltzTraP2, band interpolation and Boltzmann transport (12 atoms, 6 bands, 388 irreducible k-points): 6 s on 4 vCPUs (AMD EPYC).", "Together these used 55 vCPU-minutes."]}}